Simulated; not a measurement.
{"formula": "CuHfTiS4", "space_group": "Imma", "property": "band gap", "method": {"name": "HSE06, without phonons or spin–orbit coupling", "program": "dft", "known_error": "In our tests on 44 magnetic insulators of 3d metals, HSE06 missed the measured gap, mostly an edge of absorption, by 0.7 eV on average, and was usually too wide."}, "notes": ["The least direct gap is taken within one spin.", "Whether the gap is direct is judged in the zone of the magnetic cell, which is twice as large as the crystal's primitive cell and folds its bands.", "HSE06 can hold up moments and open a false gap in a compound that is really a metal, as many with one d electron or a mixed valence are.", "The remaining notes are on the crystal's structure and ground state.", "Without a U, r²SCAN can turn an insulating sulfide or selenide with moments into a metal, as r²SCAN did GaV₄S₈ in our tests, though most such metals had no gap in HSE06 either.", "r²SCAN can give a metal moments that are too large, or that the real one lacks, and can choose the wrong order."], "caution": "The crystal's structure or ground state is in some doubt; see the notes after the results.", "values": {"band_gap_eV": 0.5, "gap_type": "between opposite spins", "least_direct_gap_eV": 0.83, "sizes_of_the_largest_moments_within_atomic_spheres_μB": {"Ti": 0.76}}, "structure": {"cell": {"a": 7.123, "b": 7.288, "c": 10.187}, "sites": [["Cu", "4e", 0, 0.25, 0.6318], ["Hf", "4a", 0, 0, 0], ["Ti", "4c", 0.25, 0.25, 0.25], ["S", "8h", 0, 0.0125, 0.2489], ["S", "8i", 0.2479, 0.25, 0.0055]], "relaxed_in": "r²SCAN", "starting_structure": "a calculated one from the Alexandria database"}, "ground_state": {"method": "r²SCAN", "program": "dft", "energy_above_hull_meV_per_atom": 7, "band_gap_eV": 0.0, "band_gap_with_spin_orbit_eV": 0.0, "magnetic_order": "ferrimagnetic", "kind_of_order_is_decided_in_this_method": false}, "notes_on_the_results": {"notes": ["The valence top is in the minority spin, and the conduction bottom in the other.", "The remaining notes are on the crystal's structure and ground state.", "The magnetic order is undecided, since the lowest states are too close to rank with confidence.", "In its magnetic order, a distortion shifts atoms by up to 0.04 Å, which is averaged out in the structure that is given."]}, "run_times": {"this_property": ["HSE06 single point with band energies, 3 runs (28 atoms, 32 k-points, spin-polarised): from 3.4 min (bands at 6 k-points) to 3.8 min (bands at 5 k-points) on 32 vCPUs (AMD EPYC), summing to 11 min.", "PBEsol+U single point, 2 runs (28 atoms, 4 k-points, spin-polarised): 13 to 17 s each on 4 vCPUs (AMD EPYC).", "PBEsol+U search for the lowest filling of the orbitals (28 atoms, 4 k-points, spin-polarised, light settings): 5.8 min on 4 vCPUs (AMD EPYC).", "Together these used 6.1 vCPU-hours."]}}